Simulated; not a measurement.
{"formula": "Mg3Ni20P6", "space_group": "Fm-3m", "property": "thermal expansion", "method": {"name": "the quasi-harmonic approximation to first order (Grüneisen's relation), by finite displacements in r²SCAN", "program": "The DFT code for the forces and stresses, with our own scripts for the phonons and their sums", "known_error": "In our test of r²SCAN on 24 metals, mostly elements, the mean coefficient near 300 K was typically 10% from the measured one, and nine in ten were within 27%."}, "notes": ["The phonons are frozen waves at one special wavevector, in a supercell of 58 atoms, with the crystal pulled and pushed by up to 0.8%.", "The modes and the stiffness are kept as at 0 K, so above 300 K a real crystal's coefficient usually rises further than these do.", "The full quasi-harmonic approximation, which lets the crystal soften as it swells, is no surer than the first order. Here the full approximation takes each frequency as a straight line in the strain. In our test on seven cubic crystals, a fifth to a third of its rise over the first-order value came from that simplification.", "In our test, a finer set of wavevectors typically moved the Grüneisen parameter of a group of modes by under 0.1, but by up to 0.4, and its mean frequency by up to 6%.", "The listed modes are at the volume of 0 K, and their Grüneisen parameters are for pressure from all sides. A single mode's is less sure than a group's, above all at a low frequency.", "Left out are defects, melting and other changes of phase, and any anharmonicity beyond the modes' shift with strain.", "A mean coefficient is over the directions, and at one temperature unless a range is named. The bulk moduli are Reuss's bound. Those at 0 and 300 K are the static lattice's at those temperatures' volumes, so they have only the softening that comes from swelling. The modes are grouped by frequency, and their Grüneisen parameters are weighted by heat capacity. Those, the thermal pressures and any compliances are at the volume of 0 K with zero-point motion, and the mean coefficient is the thermal pressure over three times the modulus there."], "caution": "The crystal's structure or ground state is in some doubt; see the notes after the results.", "structure": {"cell": {"a": 10.997}, "sites": [["Mg", "4a", 0, 0, 0], ["Mg", "8c", 0.25, 0.25, 0.25], ["Ni", "32f", 0.3843, 0.3843, 0.3843], ["Ni", "48h", 0, 0.175, 0.175], ["P", "24e", 0.2639, 0, 0]], "relaxed_in": "r²SCAN", "starting_structure": "a calculated one from the Materials Project"}, "values": {"mean_linear_expansion_at_300_K_1e-6_per_K": 11.3, "mean_linear_expansion_by_temperature_1e-6_per_K": {"100 K": 6.1, "200 K": 9.9, "300 K": 11.3, "400 K": 11.9, "500 K": 12.2, "700 K": 12.6, "1000 K": 12.9, "1300 K": 13.1}, "mean_linear_expansion_from_300_to_1000_K_1e-6_per_K": 12.4, "fully_quasi_harmonic_expansion_at_300_K_1e-6_per_K": 12.0, "electrons_part_of_expansion_1e-6_per_K": 0.2, "mean_gruneisen_parameter_at_300_K": 1.92, "mean_frequency_by_third_of_the_modes_cm-1": {"lowest": 120, "middle": 213, "highest": 363}, "gruneisen_parameter_by_third_of_the_modes": {"lowest": 1.8, "middle": 2.0, "highest": 1.9}, "part_of_mean_expansion_by_third_of_the_modes_1e-6_per_K": {"lowest": 3.9, "middle": 4.0, "highest": 3.2}, "thermal_pressure_at_300_K_MPa_per_K": 6.2, "zero_point_swelling_percent_of_volume": 0.62, "volume_at_300_K_Å3_per_atom": 11.61, "density_at_300_K_g_per_cm3": 7.06, "static_bulk_modulus_GPa": 187, "bulk_modulus_at_0_K_GPa": 183, "bulk_modulus_at_300_K_GPa": 178, "heat_capacity_at_constant_pressure_at_300_K_J_per_K_mol_atoms": 22.8, "specific_heat_at_300_K_J_per_g_K": 0.462, "electrons_part_of_heat_capacity_J_per_K_mol_atoms": 0.2, "calculated_wavevectors": [{"at": "X", "modes_as_cm-1_and_gruneisen_parameter": [[74, 1.4], [80, 1.9], [80, 1.9], [81, 1.9], [81, 1.9], [90, 2.0], [91, 1.7], [91, 1.7], [99, 3.0], [100, 1.1], [106, 3.8], [108, 1.8], [108, 1.8], [111, 3.4], [119, 1.8], [119, 1.8], [121, 2.3], [124, 2.2], [124, 2.2], [138, 1.1], [146, 1.6], [146, 1.6], [152, 0.9], [155, 2.2], [162, 1.4], [162, 1.2], [165, 1.2], [165, 1.2], [173, 1.13], [173, 1.69], [175, 2.21], [175, 2.21], [178, 1.31], [182, 1.79], [183, 2.66], [184, 2.78], [188, 2.14], [188, 2.14], [188, 2.49], [202, 1.86], [202, 1.86], [205, 1.6], [222, 1.92], [222, 1.92], [222, 1.75], [223, 1.98], [223, 1.98], [226, 1.64], [227, 2.5], [229, 1.86], [240, 1.8], [240, 2.0], [240, 2.0], [244, 1.94], [244, 1.94], [249, 1.95], [254, 2.15], [259, 2.15], [259, 2.09], [259, 2.09], [259, 1.92], [259, 1.92], [263, 1.83], [268, 2.08], [273, 2.08], [278, 1.91], [278, 1.98], [278, 1.98], [281, 2.14], [370, 1.85], [377, 1.74], [379, 1.8], [380, 1.79], [380, 1.79], [404, 1.68], [430, 1.74], [430, 1.74], [433, 2.0], [435, 1.88], [440, 1.88], [440, 1.88], [445, 1.78], [445, 1.78], [446, 1.94], [446, 1.94], [449, 1.66], [453, 1.8]]}]}, "ground_state": {"method": "r²SCAN", "program": "dft", "energy_above_hull_meV_per_atom": 0, "magnetic_order": "none"}, "notes_on_the_results": {"notes": ["The wavevectors were chosen by the learned potentials PET-OMAD and PET-MAD, which give 11.4 and 12.8 × 10⁻⁶/K for the mean coefficient at 300 K, on structures that the potentials relaxed and DFT didn't. In our tests on smaller cells such a set typically missed a denser one's mean coefficient by 1%, and one time in ten by 4%.", "No mode at these wavevectors has a negative Grüneisen parameter.", "In DFT the crystal has no imaginary mode at the wavevectors that were calculated for these numbers, near the volume that zero-point motion gives it. The electrons are smeared by 0.25 eV, which can hide an instability that comes from states near the Fermi level. The crystal is stable throughout the zone in the learned potentials PET-OMAD, PET-MAD and PET-OMat, on structures that the potentials relaxed and DFT didn't.", "A separate calculation of its harmonic spectrum, by frozen waves, found no imaginary mode at its own wavevectors.", "The remaining notes are on the crystal's structure and ground state.", "The ground state's bands, in r²SCAN, touch or overlap only slightly, and that functional can close a real gap."]}, "run_times": {"this_property": ["The learned potential PET-OMAD, relaxation, and quasi-harmonic phonons in supercells (29-atom unit cell): 1.9 min on 4 vCPUs (Intel Xeon).", "The learned potential PET-MAD, relaxation, and quasi-harmonic phonons in supercells (29-atom unit cell): 3.8 min on 4 vCPUs (Intel Xeon).", "The learned potential PET-OMat, relaxation, and quasi-harmonic phonons in supercells (29-atom unit cell): 1.9 min on 4 vCPUs (Intel Xeon).", "r²SCAN single point, 12 runs (29 atoms, 5×5×5 k-mesh): 28 to 40 s each on 4 vCPUs (Intel Xeon), summing to 7.1 min.", "r²SCAN single point, 16 runs (58 atoms, 36 k-points): 49 s to 4.0 min each on 16 vCPUs, summing to 32 min.", "Together these used 9.6 vCPU-hours."]}}